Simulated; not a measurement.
{"pair": "Rb–Ta", "atomic_numbers": [37, 73], "series": ["Short-range repulsion between Rb and another atom", "Short-range repulsion between Ta and another atom"], "about": "The energy of two neutral atoms as they're pushed together, over that of the separate atoms in the same method. It sets how an ion scatters and slows in plasma etching, sputtering and implantation. Each value is that of the lowest electronic state found with the nuclei at rest. A real collision can be too fast to stay in that state, and can eject electrons, and in a solid the neighbours change the last few eV.", "method": "All-electron calculations in PySCF, spin-unrestricted, with scalar relativity (spin-free X2C), Gaussian nuclei, density fitting and no spin–orbit coupling. The basis is Dyall's uncontracted all-electron triple-zeta one, to which we added even-tempered diffuse functions, and d and f functions in its gaps. It has no counterpoise correction. Of the functionals, r²SCAN is the main one, and only ωB97M-V has a term for dispersion.", "search": "At each distance r²SCAN searched the spins and the numbers of filled σ, π, δ and φ orbitals, in the like double-zeta basis, with real orbitals and the symmetry C2v. It moved one electron at a time, tried the neighbouring distances' configurations and orbitals, and tried opposite spins on the two atoms. The other methods ranked up to twelve of its configurations within 2 eV of its lowest, in that basis. Its own lowest few and each of theirs were then run in the triple-zeta basis, where each method gives its lowest. They all start from r²SCAN's orbitals, so they can miss a state that it puts higher or lacks, as where Hartree–Fock would part the two spins further, or slide into another of the same symmetry. No solution's stability was tested, so one may be a saddle point, and too high. For each free atom, up to eight within 2 eV were run in every method. A d-block atom was also run from every high-spin filling of its s and d orbitals, and of their hybrids. Under about 100 eV, Hartree–Fock then made a like search of its own for the pair, and gives the lower of its two results. MP2 and CCSD(T) weren't run on that search's states.", "correlated_methods": "CCSD(T) is unrestricted MP2 in the triple-zeta basis, plus the difference between CCSD(T) and MP2 in the double-zeta one, without its highest empty orbitals. For the pair it's the lowest over the configurations that are lowest in r²SCAN, ωB97M-V or MP2. A run with an amplitude over 0.6 has broken down, and isn't counted, for the pair or for an atom. CCSD(T) also needs the same Hartree–Fock determinant in both bases. So under 100 eV it isn't given where a jump in the difference between their MP2 correlation energies suggests otherwise, as at about 0.2% of points. MP2 and CCSD(T) correlate the outer 34 of the 110 electrons, and are given only at distances where a gap still lies between those and the rest. In MP2 tests of four heavy pairs that freeze shallow shells, that raised the repulsion by up to 4% at 20 to 110 eV, and by up to 16% at a few eV.", "formulas": "ZBL, Kr–C and Molière aren't calculations of this pair. They're the general screened Coulomb formulas that simulators of sputtering and implantation use, with the last two on Firsov's screening length, as in SDTrimSP's manual (Mutzke et al., report IPP 2019-02).", "numerical_checks": "A sample of 89 pairs was searched again, about twice as widely. Atoms with open d shells are the hardest to search, and there is one such atom in 39 of those pairs, and two in 14. Of the sample's 1845 distances, the second search was over 0.05 eV lower at 5 (at worst by 0.08 eV, for Mg–La at 2.2 Å, or 4% of its energy of 2.11 eV), and the first at 4 (at worst by 0.12 eV, for Br–Zr at 2 Å, or 7.1% of its energy of -1.67 eV). At 24 test geometries of 12 pairs, a much finer grid, exact integrals on the same density, and dropping fewer nearly dependent functions each moved r²SCAN's repulsion by at most 0.004 eV, and at most 0.7%.", "lab_check": "This sort of pair hasn't been checked against measurements, which we have only for pairs of noble gases. Pairs of noble gases missed our check against 26 curves of 14 pairs, which were fitted to the scattering of fast beams between 1954 and 1974, and mostly come from one review (Leonas, Sov. Phys. Usp. 15, 266 (1973)). At the middles of those curves, from 0.4 to 78 eV, r²SCAN's closest approach is off by a mean 5.4% (the mark was 5%, the signed mean is +3.7% and the worst 13%), CCSD(T)'s by 5.4% and the ZBL formula's by 9.7%. In its changes between pairs, of a mean 0.61 Å, r²SCAN is off by 21% (the mark was a third), with the right sign in 219 of the 222 over 0.1 Å.", "doubts": ["All the methods lack spin–orbit coupling, which is strong in Ta. In rough tests of six pairs with W, Pt, Pb or Bi (smeared r²SCAN without spin, in the double-zeta basis), it raised the repulsion by 8 to 48% at 2 to 5 eV, and moved it by up to 5% near 35 eV, and by at most 0.6% over 200 eV. So the last few eV are probably too low, and the free atom's spin needn't be the real one's.", "Some of these results are doubtful; see the notes after them."], "free_atoms_in_r²SCAN": {"Rb": {"spin": 1, "highest_filled_level_eV": -2.49}, "Ta": {"spin": 3, "highest_filled_level_eV": -4.72}}, "energies_eV": [{"distance_Å": 0.35, "r²SCAN": 9177.5, "LDA": 9158.1, "PBE0": 9172.0, "ωB97M-V": 9177.4, "Hartree–Fock": 9179.4, "ZBL": 10145.5, "Kr–C": 9194.6, "Molière": 10466.6}, {"distance_Å": 0.4, "r²SCAN": 6281.9, "LDA": 6265.9, "PBE0": 6278.4, "ωB97M-V": 6283.0, "Hartree–Fock": 6287.0, "ZBL": 6984.8, "Kr–C": 6274.8, "Molière": 7471.7}, {"distance_Å": 0.45, "r²SCAN": 4433.2, "LDA": 4419.7, "PBE0": 4430.7, "ωB97M-V": 4434.4, "Hartree–Fock": 4439.3, "ZBL": 4945.1, "Kr–C": 4398.2, "Molière": 5446.6}, {"distance_Å": 0.5, "r²SCAN": 3171.2, "LDA": 3159.8, "PBE0": 3169.5, "ωB97M-V": 3172.7, "Hartree–Fock": 3177.5, "ZBL": 3581.0, "Kr–C": 3151.7, "Molière": 4032.0}, {"distance_Å": 0.6, "r²SCAN": 1659.2, "LDA": 1651.4, "PBE0": 1658.2, "ωB97M-V": 1660.3, "Hartree–Fock": 1662.5, "MP2": 1659.3, "CCSD(T)": 1660.8, "ZBL": 1979.4, "Kr–C": 1705.9, "Molière": 2283.1}, {"distance_Å": 0.7, "r²SCAN": 935.6, "LDA": 929.6, "PBE0": 935.3, "ωB97M-V": 936.9, "Hartree–Fock": 939.6, "MP2": 934.9, "CCSD(T)": 936.7, "ZBL": 1153.3, "Kr–C": 973.7, "Molière": 1332.9}, {"distance_Å": 0.8, "r²SCAN": 562.6, "LDA": 557.5, "PBE0": 562.6, "ωB97M-V": 564.0, "Hartree–Fock": 567.9, "MP2": 561.8, "CCSD(T)": 563.9, "ZBL": 698.9, "Kr–C": 577.4, "Molière": 794.9}, {"distance_Å": 0.9, "r²SCAN": 350.7, "LDA": 346.2, "PBE0": 350.9, "ωB97M-V": 352.1, "Hartree–Fock": 357.0, "MP2": 349.8, "CCSD(T)": 352.1, "ZBL": 436.9, "Kr–C": 352.0, "Molière": 481.7}, {"distance_Å": 1.0, "r²SCAN": 223.9, "LDA": 219.9, "PBE0": 224.3, "ωB97M-V": 225.6, "Hartree–Fock": 230.9, "MP2": 222.7, "CCSD(T)": 225.4, "ZBL": 280.4, "Kr–C": 219.0, "Molière": 295.6}, {"distance_Å": 1.1, "r²SCAN": 145.1, "LDA": 141.5, "PBE0": 145.6, "ωB97M-V": 146.7, "Hartree–Fock": 152.8, "MP2": 143.8, "CCSD(T)": 146.4, "ZBL": 184.1, "Kr–C": 138.4, "Molière": 183.2}, {"distance_Å": 1.2, "r²SCAN": 95.98, "LDA": 92.78, "PBE0": 96.34, "ωB97M-V": 97.31, "Hartree–Fock": 102.7, "MP2": 94.73, "CCSD(T)": 97.01, "ZBL": 123.4, "Kr–C": 88.42, "Molière": 114.5}, {"distance_Å": 1.3, "r²SCAN": 64.27, "LDA": 61.72, "PBE0": 64.47, "ωB97M-V": 65.35, "Hartree–Fock": 69.56, "MP2": 63.57, "CCSD(T)": 65.39, "ZBL": 84.21, "Kr–C": 57.03, "Molière": 72.07}, {"distance_Å": 1.4, "r²SCAN": 42.99, "LDA": 40.75, "PBE0": 43.16, "ωB97M-V": 43.99, "Hartree–Fock": 47.84, "MP2": 42.45, "CCSD(T)": 44.07, "ZBL": 58.47, "Kr–C": 37.05, "Molière": 45.63}, {"distance_Å": 1.5, "r²SCAN": 28.85, "LDA": 26.87, "PBE0": 29.01, "ωB97M-V": 29.78, "Hartree–Fock": 33.27, "MP2": 28.46, "CCSD(T)": 29.88, "ZBL": 41.23, "Kr–C": 24.21, "Molière": 29.04}, {"distance_Å": 1.6, "r²SCAN": 19.36, "LDA": 17.61, "PBE0": 19.49, "ωB97M-V": 20.2, "Hartree–Fock": 23.33, "MP2": 19.1, "CCSD(T)": 20.3, "ZBL": 29.47, "Kr–C": 15.9, "Molière": 18.56}, {"distance_Å": 1.8, "r²SCAN": 8.651, "LDA": 7.302, "PBE0": 8.771, "ωB97M-V": 9.32, "Hartree–Fock": 11.72, "MP2": 8.682, "CCSD(T)": 9.386, "ZBL": 15.61, "Kr–C": 6.944, "Molière": 7.67}, {"distance_Å": 2.0, "r²SCAN": 3.849, "LDA": 2.809, "PBE0": 3.967, "ωB97M-V": 4.357, "Hartree–Fock": 6.043, "MP2": 4.19, "CCSD(T)": 4.398, "ZBL": 8.598, "Kr–C": 3.072, "Molière": 3.209}, {"distance_Å": 2.2, "r²SCAN": 1.682, "LDA": 0.883, "PBE0": 1.811, "ωB97M-V": 2.094, "Hartree–Fock": 3.312, "MP2": 2.062, "CCSD(T)": 2.132, "ZBL": 4.878, "Kr–C": 1.373, "Molière": 1.356}, {"distance_Å": 2.4, "r²SCAN": 0.486, "LDA": -0.115, "PBE0": 0.652, "ωB97M-V": 0.918, "Hartree–Fock": 1.995, "MP2": 0.925, "CCSD(T)": 0.985, "ZBL": 2.83, "Kr–C": 0.619, "Molière": 0.578}, {"distance_Å": 2.6, "r²SCAN": -0.198, "LDA": -0.723, "PBE0": -0.047, "ωB97M-V": 0.188, "Hartree–Fock": 1.31, "MP2": 0.225, "CCSD(T)": 0.252, "ZBL": 1.669, "Kr–C": 0.281, "Molière": 0.248}, {"distance_Å": 2.8, "r²SCAN": -0.577, "LDA": -1.058, "PBE0": -0.448, "ωB97M-V": -0.234, "Hartree–Fock": 0.78, "MP2": -0.209, "CCSD(T)": -0.194, "ZBL": 0.997, "Kr–C": 0.128, "Molière": 0.107}], "closest_approach": {"about": "The turning point of a head-on collision with that energy in the centre-of-mass frame, by interpolating each method's energies.", "values": [{"energy_eV": 1, "distance_Å": {"r²SCAN": 2.3, "LDA": 2.183, "PBE0": 2.328, "ωB97M-V": 2.383, "Hartree–Fock": 2.709, "MP2": 2.384, "CCSD(T)": 2.397, "ZBL": 2.799, "Kr–C": 2.279, "Molière": 2.271}, "formulas'_errors_in_%_of_r²SCAN's_distance": {"ZBL": 21.7, "Kr–C": -0.9, "Molière": -1.2}, "of_the_methods_but_Hartree–Fock": {"spread_in_%_of_r²SCAN's_distance": 9.3, "against_ZBL": "all stop the atoms closer together"}}, {"energy_eV": 3, "distance_Å": {"r²SCAN": 2.063, "LDA": 1.987, "PBE0": 2.073, "ωB97M-V": 2.103, "Hartree–Fock": 2.236, "MP2": 2.095, "CCSD(T)": 2.106, "ZBL": 2.378, "Kr–C": 2.006, "Molière": 2.016}, "formulas'_errors_in_%_of_r²SCAN's_distance": {"ZBL": 15.3, "Kr–C": -2.8, "Molière": -2.3}, "of_the_methods_but_Hartree–Fock": {"spread_in_%_of_r²SCAN's_distance": 5.8, "against_ZBL": "all stop the atoms closer together"}}, {"energy_eV": 10, "distance_Å": {"r²SCAN": 1.764, "LDA": 1.729, "PBE0": 1.767, "ωB97M-V": 1.782, "Hartree–Fock": 1.847, "MP2": 1.763, "CCSD(T)": 1.783, "ZBL": 1.948, "Kr–C": 1.712, "Molière": 1.74}, "formulas'_errors_in_%_of_r²SCAN's_distance": {"ZBL": 10.5, "Kr–C": -3.0, "Molière": -1.4}, "of_the_methods_but_Hartree–Fock": {"spread_in_%_of_r²SCAN's_distance": 3.1, "against_ZBL": "all stop the atoms closer together"}}, {"energy_eV": 30, "distance_Å": {"r²SCAN": 1.49, "LDA": 1.474, "PBE0": 1.492, "ωB97M-V": 1.498, "Hartree–Fock": 1.529, "MP2": 1.487, "CCSD(T)": 1.499, "ZBL": 1.595, "Kr–C": 1.449, "Molière": 1.493}, "formulas'_errors_in_%_of_r²SCAN's_distance": {"ZBL": 7.0, "Kr–C": -2.7, "Molière": 0.2}, "of_the_methods_but_Hartree–Fock": {"spread_in_%_of_r²SCAN's_distance": 1.7, "against_ZBL": "all stop the atoms closer together"}}, {"energy_eV": 100, "distance_Å": {"r²SCAN": 1.19, "LDA": 1.182, "PBE0": 1.191, "ωB97M-V": 1.193, "Hartree–Fock": 1.207, "MP2": 1.187, "CCSD(T)": 1.192, "ZBL": 1.254, "Kr–C": 1.172, "Molière": 1.229}, "formulas'_errors_in_%_of_r²SCAN's_distance": {"ZBL": 5.4, "Kr–C": -1.5, "Molière": 3.3}, "of_the_methods_but_Hartree–Fock": {"spread_in_%_of_r²SCAN's_distance": 0.9, "against_ZBL": "all stop the atoms closer together"}}, {"energy_eV": 300, "distance_Å": {"r²SCAN": 0.934, "LDA": 0.931, "PBE0": 0.934, "ωB97M-V": 0.935, "Hartree–Fock": 0.939, "MP2": 0.934, "CCSD(T)": 0.935, "ZBL": 0.984, "Kr–C": 0.933, "Molière": 0.997}, "formulas'_errors_in_%_of_r²SCAN's_distance": {"ZBL": 5.4, "Kr–C": -0.1, "Molière": 6.7}, "of_the_methods_but_Hartree–Fock": {"spread_in_%_of_r²SCAN's_distance": 0.5, "against_ZBL": "all stop the atoms closer together"}}, {"energy_eV": 1000, "distance_Å": {"r²SCAN": 0.688, "LDA": 0.687, "PBE0": 0.688, "ωB97M-V": 0.688, "Hartree–Fock": 0.688, "MP2": 0.688, "CCSD(T)": 0.688, "ZBL": 0.728, "Kr–C": 0.695, "Molière": 0.755}, "formulas'_errors_in_%_of_r²SCAN's_distance": {"ZBL": 5.8, "Kr–C": 1.1, "Molière": 9.8}, "of_the_methods_but_Hartree–Fock": {"spread_in_%_of_r²SCAN's_distance": 0.2, "against_ZBL": "all stop the atoms closer together"}}, {"energy_eV": 3000, "distance_Å": {"r²SCAN": 0.508, "LDA": 0.508, "PBE0": 0.508, "ωB97M-V": 0.508, "Hartree–Fock": 0.509, "ZBL": 0.529, "Kr–C": 0.508, "Molière": 0.551}, "formulas'_errors_in_%_of_r²SCAN's_distance": {"ZBL": 4.0, "Kr–C": -0.1, "Molière": 8.4}, "of_the_methods_but_Hartree–Fock": {"spread_in_%_of_r²SCAN's_distance": 0.1, "against_ZBL": "all stop the atoms closer together"}}]}, "momentum_transfer_cross_section": {"about": "The classical scattering integral of 1 − cos θ over the impact area, at that energy in the centre-of-mass frame, by our own quadrature. A calculated curve counts only where it's positive, so the pair's attraction is left out. The nuclear stopping is the energy that the moving atom loses to one at rest, integrated over the impact area, and so is that area times half its loss in a head-on collision. It's for the elements' mean masses, and leaves out electronic stopping.", "values": [{"energy_eV": 100, "area_Å²": {"r²SCAN": 5.13, "LDA": 5.06, "PBE0": 5.13, "ωB97M-V": 5.15, "MP2": 5.09, "CCSD(T)": 5.15, "ZBL": 5.7, "Kr–C": 4.91, "Molière": 5.32}, "formulas'_errors_in_%_of_r²SCAN's_area": {"ZBL": 11.1, "Kr–C": -4.3, "Molière": 3.9}, "nuclear_stopping": {"Rb on Ta": {"energy_in_the_laboratory_eV": 147, "eV_Å²": {"r²SCAN": 329.0, "ZBL": 366.0}}, "Ta on Rb": {"energy_in_the_laboratory_eV": 312, "eV_Å²": {"r²SCAN": 696.0, "ZBL": 774.0}}}}, {"energy_eV": 300, "area_Å²": {"r²SCAN": 3.24, "LDA": 3.21, "PBE0": 3.24, "ωB97M-V": 3.25, "MP2": 3.23, "CCSD(T)": 3.25, "ZBL": 3.58, "Kr–C": 3.19, "Molière": 3.59}, "formulas'_errors_in_%_of_r²SCAN's_area": {"ZBL": 10.4, "Kr–C": -1.4, "Molière": 10.9}, "nuclear_stopping": {"Rb on Ta": {"energy_in_the_laboratory_eV": 442, "eV_Å²": {"r²SCAN": 623.0, "ZBL": 688.0}}, "Ta on Rb": {"energy_in_the_laboratory_eV": 935, "eV_Å²": {"r²SCAN": 1320.0, "ZBL": 1460.0}}}}, {"energy_eV": 1000, "area_Å²": {"r²SCAN": 1.81, "LDA": 1.8, "PBE0": 1.81, "ωB97M-V": 1.81, "MP2": 1.81, "CCSD(T)": 1.81, "ZBL": 2.02, "Kr–C": 1.84, "Molière": 2.14}, "formulas'_errors_in_%_of_r²SCAN's_area": {"ZBL": 11.5, "Kr–C": 1.5, "Molière": 18.6}, "nuclear_stopping": {"Rb on Ta": {"energy_in_the_laboratory_eV": 1472, "eV_Å²": {"r²SCAN": 1160.0, "ZBL": 1290.0}}, "Ta on Rb": {"energy_in_the_laboratory_eV": 3117, "eV_Å²": {"r²SCAN": 2460.0, "ZBL": 2740.0}}}}, {"energy_eV": 3000, "area_Å²": {"r²SCAN": 1.0, "LDA": 1.0, "PBE0": 1.0, "ωB97M-V": 1.0, "ZBL": 1.11, "Kr–C": 1.02, "Molière": 1.21}, "formulas'_errors_in_%_of_r²SCAN's_area": {"ZBL": 10.3, "Kr–C": 1.3, "Molière": 20.3}, "nuclear_stopping": {"Rb on Ta": {"energy_in_the_laboratory_eV": 4417, "eV_Å²": {"r²SCAN": 1930.0, "ZBL": 2130.0}}, "Ta on Rb": {"energy_in_the_laboratory_eV": 9351, "eV_Å²": {"r²SCAN": 4080.0, "ZBL": 4500.0}}}}]}, "electronic_states": {"about": "In r²SCAN. The screening is the energy as a share of the bare nuclei's repulsion. The spin is the excess of electrons with one spin over those with the other, or 2S. Where S² is well over S(S + 1), the determinant mixes several spin states, and its spin needn't be the true ground state's. Other methods' spins are given where their lowest configuration's differs. A dipole is positive if the second atom's end is. The next configuration's energy is over the lowest's, and is given only where one that was run lies within 1 eV. It has to differ in its numbers of σ, π, δ or φ electrons, or of doubly filled orbitals.", "values": [{"distance_Å": 0.35, "screening": 0.0826, "electrons": "40 σ, 46 π, 20 δ, 4 φ", "spin": 2, "S²": 2.01, "highest_filled_level_eV": -3.59, "dipole_D": -1.77, "starts_tried": 15}, {"distance_Å": 0.4, "screening": 0.0646, "electrons": "40 σ, 46 π, 20 δ, 4 φ", "spin": 2, "S²": 2.01, "highest_filled_level_eV": -4.14, "dipole_D": 0.05, "starts_tried": 14}, {"distance_Å": 0.45, "screening": 0.0513, "electrons": "40 σ, 46 π, 20 δ, 4 φ", "spin": 2, "S²": 2.01, "highest_filled_level_eV": -4.12, "dipole_D": 2.77, "next_configuration_eV": 0.56, "starts_tried": 15}, {"distance_Å": 0.5, "screening": 0.0408, "electrons": "40 σ, 46 π, 20 δ, 4 φ", "spin": 2, "S²": 2.1, "highest_filled_level_eV": -4.85, "dipole_D": -2.47, "next_configuration_eV": 0.98, "starts_tried": 15}, {"distance_Å": 0.6, "screening": 0.0256, "electrons": "40 σ, 46 π, 20 δ, 4 φ", "spin": 2, "S²": 2.04, "highest_filled_level_eV": -4.78, "dipole_D": -3.22, "next_configuration_eV": 0.9, "starts_tried": 14}, {"distance_Å": 0.7, "screening": 0.0168, "electrons": "40 σ, 46 π, 20 δ, 4 φ", "spin": 2, "S²": 2.02, "highest_filled_level_eV": -4.68, "dipole_D": -2.8, "next_configuration_eV": 0.86, "starts_tried": 14}, {"distance_Å": 0.8, "screening": 0.0116, "electrons": "40 σ, 46 π, 20 δ, 4 φ", "spin": 2, "S²": 2.01, "highest_filled_level_eV": -4.54, "dipole_D": -2.16, "next_configuration_eV": 0.82, "starts_tried": 13}, {"distance_Å": 0.9, "screening": 0.00812, "electrons": "40 σ, 46 π, 20 δ, 4 φ", "spin": 2, "S²": 2.01, "highest_filled_level_eV": -4.45, "dipole_D": -1.46, "next_configuration_eV": 0.81, "starts_tried": 15}, {"distance_Å": 1.0, "screening": 0.00576, "electrons": "41 σ, 45 π, 20 δ, 4 φ", "spin": 2, "S²": 2.01, "highest_filled_level_eV": -4.07, "dipole_D": -1.32, "next_configuration_eV": 0.36, "starts_tried": 18}, {"distance_Å": 1.1, "screening": 0.00411, "electrons": "42 σ, 44 π, 20 δ, 4 φ", "spin": 0, "S²": 0.0, "highest_filled_level_eV": -4.75, "dipole_D": -0.88, "starts_tried": 19}, {"distance_Å": 1.2, "screening": 0.00296, "electrons": "42 σ, 44 π, 20 δ, 4 φ", "spin": 0, "S²": 0.0, "highest_filled_level_eV": -3.63, "dipole_D": -0.69, "spin_in_other_methods": {"Hartree–Fock": 4}, "next_configuration_eV": 0.27, "starts_tried": 20}, {"distance_Å": 1.3, "screening": 0.00215, "electrons": "42 σ, 46 π, 18 δ, 4 φ", "spin": 4, "S²": 6.02, "highest_filled_level_eV": -3.98, "dipole_D": -0.45, "next_configuration_eV": 0.12, "starts_tried": 20}, {"distance_Å": 1.4, "screening": 0.00155, "electrons": "42 σ, 46 π, 18 δ, 4 φ", "spin": 4, "S²": 6.02, "highest_filled_level_eV": -3.86, "dipole_D": -0.64, "next_configuration_eV": 0.7, "starts_tried": 24}, {"distance_Å": 1.5, "screening": 0.00111, "electrons": "42 σ, 46 π, 18 δ, 4 φ", "spin": 4, "S²": 6.02, "highest_filled_level_eV": -3.79, "dipole_D": -0.96, "next_configuration_eV": 0.94, "starts_tried": 23}, {"distance_Å": 1.6, "screening": 0.000796, "electrons": "42 σ, 46 π, 18 δ, 4 φ", "spin": 4, "S²": 6.03, "highest_filled_level_eV": -3.49, "dipole_D": -1.4, "next_configuration_eV": 0.96, "starts_tried": 23}, {"distance_Å": 1.8, "screening": 0.0004, "electrons": "42 σ, 46 π, 18 δ, 4 φ", "spin": 4, "S²": 6.04, "highest_filled_level_eV": -3.07, "dipole_D": -2.57, "next_configuration_eV": 0.81, "starts_tried": 17}, {"distance_Å": 2.0, "screening": 0.000198, "electrons": "42 σ, 46 π, 18 δ, 4 φ", "spin": 4, "S²": 6.06, "highest_filled_level_eV": -2.93, "dipole_D": -4.18, "spin_in_other_methods": {"Hartree–Fock": 6}, "next_configuration_eV": 0.31, "starts_tried": 23}, {"distance_Å": 2.2, "screening": 9.51e-05, "electrons": "42 σ, 46 π, 18 δ, 4 φ", "spin": 4, "S²": 6.15, "highest_filled_level_eV": -2.94, "dipole_D": -6.16, "spin_in_other_methods": {"Hartree–Fock": 6}, "next_configuration_eV": 0.05, "starts_tried": 19}, {"distance_Å": 2.4, "screening": 3e-05, "electrons": "43 σ, 46 π, 17 δ, 4 φ", "spin": 4, "S²": 6.04, "highest_filled_level_eV": -2.9, "dipole_D": -6.49, "spin_in_other_methods": {"Hartree–Fock": 6}, "next_configuration_eV": 0.13, "starts_tried": 18}, {"distance_Å": 2.6, "screening": -1.32e-05, "electrons": "43 σ, 46 π, 17 δ, 4 φ", "spin": 4, "S²": 6.04, "highest_filled_level_eV": -2.81, "dipole_D": -6.74, "spin_in_other_methods": {"Hartree–Fock": 6}, "next_configuration_eV": 0.22, "starts_tried": 19}, {"distance_Å": 2.8, "screening": -4.15e-05, "electrons": "43 σ, 46 π, 17 δ, 4 φ", "spin": 4, "S²": 6.05, "highest_filled_level_eV": -2.66, "dipole_D": -7.12, "next_configuration_eV": 0.25, "starts_tried": 20}]}, "convergence_with_the_basis": [{"distance_Å": 0.5, "r²SCAN_eV": {"double_zeta": 3197.0, "triple_zeta": 3171.2, "quadruple_zeta": 3167.6}, "triple_over_quadruple_in_%": 0.1}, {"distance_Å": 0.9, "r²SCAN_eV": {"double_zeta": 354.4, "triple_zeta": 350.7, "quadruple_zeta": 348.6}, "triple_over_quadruple_in_%": 0.6}, {"distance_Å": 1.5, "r²SCAN_eV": {"double_zeta": 29.21, "triple_zeta": 28.85, "quadruple_zeta": 28.58}, "triple_over_quadruple_in_%": 1.0}, {"distance_Å": 2.0, "r²SCAN_eV": {"double_zeta": 3.907, "triple_zeta": 3.849, "quadruple_zeta": 3.809}, "triple_over_quadruple_in_%": 1.1}], "against_VASP": {"about": "How close VASP's PAW files can come. These are other runs than those above: r²SCAN without spin and with Fermi smearing of 0.3 eV, for the pair and its atoms, so that both codes treat spin and occupations alike. The values are free energies. VASP had its PBE-made files, a cubic box of 11 Å and the stated cutoff. Its error is against PySCF with all electrons, and includes those of its frozen cores, its overlapping spheres, its cutoff and its box, and that of PySCF's basis. The box's reached 3.5% in tests with Cs, at 3 eV. VASP's error is given as a percentage only where the all-electron repulsion is over 3 eV. A null is a run that didn't converge or finish, as VASP's may not where its spheres overlap far.", "values": [{"distance_Å": 1.1, "all_electrons_eV": 144.3, "VASP_eV": {"Rb_pv and Ta at 400 eV": 55.37, "Rb_sv and Ta_pv at 400 eV": 125.2, "Rb_sv_GW and Ta_sv_GW at 900 eV": 144.7}, "error_in_%": {"Rb_pv and Ta at 400 eV": -61.6, "Rb_sv and Ta_pv at 400 eV": -13.2, "Rb_sv_GW and Ta_sv_GW at 900 eV": 0.3}}, {"distance_Å": 1.2, "all_electrons_eV": 94.9, "VASP_eV": {"Rb_pv and Ta at 400 eV": 38.64, "Rb_sv and Ta_pv at 400 eV": 92.86, "Rb_sv_GW and Ta_sv_GW at 900 eV": 99.24}, "error_in_%": {"Rb_pv and Ta at 400 eV": -59.3, "Rb_sv and Ta_pv at 400 eV": -2.1, "Rb_sv_GW and Ta_sv_GW at 900 eV": 4.6}}, {"distance_Å": 1.3, "all_electrons_eV": 63.31, "VASP_eV": {"Rb_pv and Ta at 400 eV": 27.37, "Rb_sv and Ta_pv at 400 eV": 67.44, "Rb_sv_GW and Ta_sv_GW at 900 eV": 67.18}, "error_in_%": {"Rb_pv and Ta at 400 eV": -56.8, "Rb_sv and Ta_pv at 400 eV": 6.5, "Rb_sv_GW and Ta_sv_GW at 900 eV": 6.1}}, {"distance_Å": 1.4, "all_electrons_eV": 42.57, "VASP_eV": {"Rb_pv and Ta at 400 eV": 19.91, "Rb_sv and Ta_pv at 400 eV": 47.16, "Rb_sv_GW and Ta_sv_GW at 900 eV": 45.03}, "error_in_%": {"Rb_pv and Ta at 400 eV": -53.2, "Rb_sv and Ta_pv at 400 eV": 10.8, "Rb_sv_GW and Ta_sv_GW at 900 eV": 5.8}}, {"distance_Å": 1.5, "all_electrons_eV": 28.68, "VASP_eV": {"Rb_pv and Ta at 400 eV": 14.76, "Rb_sv and Ta_pv at 400 eV": 32.03, "Rb_sv_GW and Ta_sv_GW at 900 eV": 29.96}, "error_in_%": {"Rb_pv and Ta at 400 eV": -48.5, "Rb_sv and Ta_pv at 400 eV": 11.7, "Rb_sv_GW and Ta_sv_GW at 900 eV": 4.5}}, {"distance_Å": 1.6, "all_electrons_eV": 19.28, "VASP_eV": {"Rb_pv and Ta at 400 eV": 10.94, "Rb_sv and Ta_pv at 400 eV": 21.36, "Rb_sv_GW and Ta_sv_GW at 900 eV": 19.89}, "error_in_%": {"Rb_pv and Ta at 400 eV": -43.2, "Rb_sv and Ta_pv at 400 eV": 10.8, "Rb_sv_GW and Ta_sv_GW at 900 eV": 3.2}}, {"distance_Å": 1.8, "all_electrons_eV": 8.565, "VASP_eV": {"Rb_pv and Ta at 400 eV": 5.882, "Rb_sv and Ta_pv at 400 eV": 9.287, "Rb_sv_GW and Ta_sv_GW at 900 eV": 8.779}, "error_in_%": {"Rb_pv and Ta at 400 eV": -31.3, "Rb_sv and Ta_pv at 400 eV": 8.4, "Rb_sv_GW and Ta_sv_GW at 900 eV": 2.5}}, {"distance_Å": 2.0, "all_electrons_eV": 3.662, "VASP_eV": {"Rb_pv and Ta at 400 eV": 3.05, "Rb_sv and Ta_pv at 400 eV": 3.986, "Rb_sv_GW and Ta_sv_GW at 900 eV": 3.788}, "error_in_%": {"Rb_pv and Ta at 400 eV": -16.7, "Rb_sv and Ta_pv at 400 eV": 8.9, "Rb_sv_GW and Ta_sv_GW at 900 eV": 3.4}}, {"distance_Å": 2.2, "all_electrons_eV": 1.436, "VASP_eV": {"Rb_pv and Ta at 400 eV": 1.452, "Rb_sv and Ta_pv at 400 eV": 1.621, "Rb_sv_GW and Ta_sv_GW at 900 eV": 1.52}}, {"distance_Å": 2.4, "all_electrons_eV": 0.387, "VASP_eV": {"Rb_pv and Ta at 400 eV": 0.526, "Rb_sv and Ta_pv at 400 eV": 0.506, "Rb_sv_GW and Ta_sv_GW at 900 eV": 0.454}}]}, "notes_on_the_results": {"doubts": ["At 2, 2.2 Å a coupled-cluster amplitude is over 0.25, so one determinant describes the pair poorly, and MP2 and CCSD(T) are less sure there."]}, "run_times": ["a free atom's levels in PySCF, in r²SCAN and then Hartree–Fock, to choose its frozen core, 2 runs (1 atoms): 5 to 37 s each on 16 vCPUs (AMD EPYC).", "all-electron runs of a free atom in PySCF: a search of its configurations in r²SCAN, and then LDA, PBE0, ωB97M-V, Hartree–Fock, MP2 and CCSD(T), 2 runs (1 atoms): 30 to 388 s each on 16 vCPUs (AMD EPYC, Intel Xeon).", "all-electron runs of the pair at each distance in PySCF: a search of its configurations in r²SCAN, and then LDA, PBE0, ωB97M-V, Hartree–Fock, MP2 and CCSD(T) (2 atoms): 17,013 s on 32 vCPUs (AMD EPYC).", "a search of the pair's configurations, in all-electron Hartree–Fock in PySCF (2 atoms): 6,911 s on 32 vCPUs (AMD EPYC).", "all-electron runs of a free atom in PySCF, from each high-spin filling of its s and d orbitals: r²SCAN, LDA, PBE0, ωB97M-V, Hartree–Fock, MP2 and CCSD(T) (1 atoms): 281 s on 16 vCPUs (Intel Xeon).", "all-electron r²SCAN single points without spin in PySCF, of the pair and its atoms (2 atoms): 278 s on 16 vCPUs (AMD EPYC)."]}